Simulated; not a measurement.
{"material": "a (001) superlattice of perovskite SrTiO₃ and CaTiO₃, with 2 and 2 planes of cations in turn, stress-free", "wanted": "its energy against competing phases", "series": ["a (001) superlattice of perovskite SrTiO₃ and another oxide, with 2 and 2 planes of cations in turn, stress-free: that oxide changes", "a (001) superlattice of perovskite SrTiO₃ and CaTiO₃, stress-free: the number of planes of each changes", "a (hkl) superlattice of perovskite SrTiO₃ and CaTiO₃, with 2 and 2 planes of cations in turn, stress-free: the layers' plane changes"], "method": "Plane-wave PAW DFT in VASP 6.6.1 (a patched build, r10), at 0 K and without spin, in a neutral periodic cell, Sr₈Ca₈Ti₁₆O₄₈. It has a cutoff of 600 eV, mostly the GW potentials, a correction for Pulay stress, and 4 k-points, moved a quarter of a step off Γ. The learned potential PET-MAD searched for distortions from 34 shaken starts, and PBEsol relaxed its lowest 3 minima and went on from the lowest. Each functional relaxed the atoms and the lattice itself, and went on downhill wherever a vibration at Γ was unstable, alone or with a strain, whose stiffness was taken from the learned potential. So only distortions with this cell's period were tried. PBEsol then relaxed the cell again from forms in which some or all of its oppositely polarised chains of octahedra were made parallel. The other functionals relaxed PBEsol's lowest too, and each kept its own lowest. Each other phase has its own search and relaxations, in a cell and on a k-mesh of its own. HSE06's energies are for the r²SCAN+rVV10 structures, as PBEsol's on a fine k-mesh plus the hybrid's change from it on a coarse one.", "definitions": "A formula unit is that of the undoped host, SrTiO₃, with its share of any added or missing atoms. Energies have no zero-point or thermal part, and no surfaces. A cell's framework is the bonds of the cations on Ti's sites, up to 1.3 times each one's mean length. The cell counts as its phase while it keeps most of the ideal framework's bonds, gains few others, and keeps roughly its shape, so it may be tilted, distorted, or rebuilt around a dopant. Coordinations are Hoppe's effective ones. Other compounds of these elements, which weren't tried, may lie lower.", "known_errors": ["These energies have no check against measurements for such oxides.", "No superlattice has a check against measurements.", "In four cases, finer k-meshes moved these energies by up to 1.5 meV per formula unit (6% of that difference), and HSE06's by up to 4 meV (1% of that one).", "The learned potential slightly favours polar forms. Of the first 135 cells that were searched again from another seed, two ended lower, by 1 and 4 meV per formula unit. "], "a_formula_unit_could_split_into": {"perovskite SrTiO₃": 0.5, "perovskite CaTiO₃": 0.5}, "its energy over the compounds into which it could split, in meV per formula unit": {"r²SCAN+rVV10": 43.9, "PBEsol": 37.7, "LDA": 44.1, "HSE06": 39.2, "methods_agree_on_the_sign": "yes"}, "each_phase_in_r²SCAN+rVV10": {"perovskite": {"space_group": "P2_1", "a_b_c_A": [3.864, 3.864, 3.846], "volume_per_formula_unit_A3": 57.42, "mean_bond_A_and_coordination": {"Sr": [2.689, 10.6], "Ca": [2.508, 8.1], "Ti": [1.947, 5.8]}, "framework's_bonds": {"ideal": 96, "lost": 0, "new": 0}, "largest_shift_from_an_ideal_site_A": 0.45, "HSE06_gap_eV": 3.61}, "perovskite SrTiO₃": {"space_group": "Cc", "a_b_c_A": [3.899, 3.899, 3.894], "volume_per_formula_unit_A3": 59.2, "mean_bond_A_and_coordination": {"Sr": [2.743, 11.7], "Ti": [1.949, 5.9]}, "framework's_bonds": {"ideal": 24, "lost": 0, "new": 0}, "largest_shift_from_an_ideal_site_A": 0.13, "HSE06_gap_eV": 3.49}, "perovskite CaTiO₃": {"space_group": "Pnma", "a_b_c_A": [3.813, 3.813, 3.802], "volume_per_formula_unit_A3": 55.25, "mean_bond_A_and_coordination": {"Ca": [2.462, 7.7], "Ti": [1.953, 6.0]}, "framework's_bonds": {"ideal": 24, "lost": 0, "new": 0}, "largest_shift_from_an_ideal_site_A": 0.44, "HSE06_gap_eV": 3.97}}, "run_times": ["a search with the learned potential PET-MAD, 3 runs (20 to 80 atoms): 93 to 487 s each on 16 vCPUs (AMD EPYC).", "PBEsol relaxation in VASP, 52 runs (80 atoms): 919 to 2,455 s each on 32 vCPUs (AMD EPYC, Intel Xeon).", "PBEsol forces on displaced atoms in VASP, 32 runs (80 atoms): 1,965 to 4,912 s each on 32 vCPUs (AMD EPYC, Intel Xeon).", "a relaxation in VASP, with no result as it passed its time limit: 7,204 s on 32 vCPUs (AMD EPYC).", "r²SCAN+rVV10 relaxation in VASP, 3 runs (80 atoms): 2,279 to 6,060 s each on 32 vCPUs (AMD EPYC, Intel Xeon).", "PBEsol permittivity and Born charges by perturbation theory in VASP, 4 runs (80 atoms): 9,366 to 10,615 s each on 32 vCPUs (AMD EPYC).", "r²SCAN+rVV10 forces on displaced atoms in VASP, 29 runs (80 atoms): 1,192 to 3,828 s each on 32 vCPUs (AMD EPYC, Intel Xeon).", "r²SCAN+rVV10 relaxation under constant forces in VASP, 6 runs (80 atoms): 3,255 to 7,030 s each on 32 vCPUs (AMD EPYC, Intel Xeon).", "PBEsol relaxation under constant forces in VASP, 6 runs (80 atoms): 887 to 1,523 s each on 32 vCPUs (AMD EPYC, Intel Xeon).", "LDA relaxation in VASP, 7 runs (80 atoms): 805 to 1,585 s each on 32 vCPUs (AMD EPYC, Intel Xeon).", "LDA forces on displaced atoms in VASP, 14 runs (80 atoms): 1,695 to 3,392 s each on 32 vCPUs (AMD EPYC, Intel Xeon).", "LDA permittivity and Born charges by perturbation theory in VASP, 2 runs (80 atoms): 9,448 to 9,479 s each on 32 vCPUs (Intel Xeon).", "LDA relaxation under constant forces in VASP, 3 runs (80 atoms): 747 to 1,585 s each on 32 vCPUs (Intel Xeon).", "r²SCAN+rVV10 levels on a fine mesh in VASP (80 atoms): 2,551 s on 32 vCPUs (Intel Xeon).", "PBEsol levels on a fine mesh in VASP, 2 runs (80 atoms): 2,112 to 2,252 s each on 32 vCPUs (AMD EPYC).", "LDA levels on a fine mesh in VASP (80 atoms): 2,160 s on 32 vCPUs (AMD EPYC).", "HSE06 single point in VASP, 3 runs (20 to 80 atoms): 371 to 4,195 s each on 32 vCPUs (AMD EPYC, Intel Xeon).", "dielectric-dependent hybrid single point in VASP (80 atoms): 4,393 s on 32 vCPUs (AMD EPYC).", "PBEsol relaxation in VASP, 4 runs (20 atoms): 103 to 316 s each on 16 vCPUs (AMD EPYC, Intel Xeon).", "PBEsol forces on displaced atoms in VASP, 4 runs (20 atoms): 582 to 1,289 s each on 16 vCPUs (AMD EPYC).", "r²SCAN+rVV10 relaxation in VASP, 3 runs (20 atoms): 293 to 1,237 s each on 16 vCPUs (AMD EPYC).", "PBEsol permittivity and Born charges by perturbation theory in VASP, 2 runs (20 atoms): 872 to 1,308 s each on 16 vCPUs (AMD EPYC).", "r²SCAN+rVV10 forces on displaced atoms in VASP, 6 runs (20 atoms): 498 to 1,066 s each on 16 vCPUs (AMD EPYC, Intel Xeon).", "LDA relaxation in VASP, 2 runs (20 atoms): 141 to 856 s each on 16 vCPUs (AMD EPYC).", "LDA forces on displaced atoms in VASP, 4 runs (20 atoms): 135 to 623 s each on 16 vCPUs (AMD EPYC).", "PBEsol levels on a fine mesh in VASP, 2 runs (20 atoms): 107 to 176 s each on 16 vCPUs (AMD EPYC, Intel Xeon)."]}